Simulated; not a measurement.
{"formula": "C11H8BrN3O", "space_group": "P-1", "property": "electric field gradients and quadrupole couplings", "method": {"name": "r²SCAN+rVV10", "program": "dft", "known_error": "In our tests on 74 crystals, 83 quadrupole couplings of various elements lay typically 10% from the measured ones, and within 25% four times in five, though small ones can be far off."}, "notes": ["The gradients are for atoms at rest. Vzz is the tensor's principal value of largest size. A coupling is the size of eQVzz/h, for the isotope's tabulated quadrupole moment Q (Stone, IAEA, INDC(NDS)-0833, 2021). A site's number counts its element's sites in the structure's order.", "Our tests had no ²H, and no ¹⁴N in a molecule. Where water or a CH₃, NH₃ or NH₄ group turns, a measured coupling is an average, and can be far smaller.", "The remaining notes are on the crystal's structure and ground state.", "In a crystal of molecules, the gap in r²SCAN+rVV10 was typically 35 to 45% narrower than by G₀W₀ in our tests."], "values": {"sites": {"C1": {"Vzz_1e21_V_per_m2": 3.07, "asymmetry": 0.66}, "C2": {"Vzz_1e21_V_per_m2": 2.5, "asymmetry": 0.16}, "C3": {"Vzz_1e21_V_per_m2": -2.99, "asymmetry": 0.03}, "C4": {"Vzz_1e21_V_per_m2": 2.7, "asymmetry": 0.38}, "C5": {"Vzz_1e21_V_per_m2": 2.43, "asymmetry": 0.56}, "C6": {"Vzz_1e21_V_per_m2": 3.32, "asymmetry": 0.51}, "C7": {"Vzz_1e21_V_per_m2": 3.02, "asymmetry": 0.59}, "C8": {"Vzz_1e21_V_per_m2": -3.26, "asymmetry": 0.69}, "C9": {"Vzz_1e21_V_per_m2": 2.56, "asymmetry": 0.2}, "C10": {"Vzz_1e21_V_per_m2": 2.63, "asymmetry": 0.19}, "C11": {"Vzz_1e21_V_per_m2": 3.41, "asymmetry": 0.56}, "H1": {"Vzz_1e21_V_per_m2": 3.35, "asymmetry": 0.18, "isotope": "2H", "quadrupole_coupling_size_MHz": 0.232, "highest_NQR_line_MHz": 0.184}, "H2": {"Vzz_1e21_V_per_m2": 2.71, "asymmetry": 0.08, "isotope": "2H", "quadrupole_coupling_size_MHz": 0.187, "highest_NQR_line_MHz": 0.144}, "H3": {"Vzz_1e21_V_per_m2": 2.9, "asymmetry": 0.06, "isotope": "2H", "quadrupole_coupling_size_MHz": 0.2, "highest_NQR_line_MHz": 0.153}, "H4": {"Vzz_1e21_V_per_m2": 2.79, "asymmetry": 0.06, "isotope": "2H", "quadrupole_coupling_size_MHz": 0.193, "highest_NQR_line_MHz": 0.148}, "H5": {"Vzz_1e21_V_per_m2": 2.89, "asymmetry": 0.05, "isotope": "2H", "quadrupole_coupling_size_MHz": 0.2, "highest_NQR_line_MHz": 0.153}, "H6": {"Vzz_1e21_V_per_m2": 2.79, "asymmetry": 0.09, "isotope": "2H", "quadrupole_coupling_size_MHz": 0.193, "highest_NQR_line_MHz": 0.149}, "H7": {"Vzz_1e21_V_per_m2": 2.9, "asymmetry": 0.06, "isotope": "2H", "quadrupole_coupling_size_MHz": 0.201, "highest_NQR_line_MHz": 0.154}, "H8": {"Vzz_1e21_V_per_m2": 2.73, "asymmetry": 0.05, "isotope": "2H", "quadrupole_coupling_size_MHz": 0.189, "highest_NQR_line_MHz": 0.144}, "O": {"Vzz_1e21_V_per_m2": -15.4, "asymmetry": 0.19, "isotope": "17O", "quadrupole_coupling_size_MHz": 9.54, "highest_NQR_line_MHz": 2.84}, "N1": {"Vzz_1e21_V_per_m2": -6.71, "asymmetry": 0.34, "isotope": "14N", "quadrupole_coupling_size_MHz": 3.32, "highest_NQR_line_MHz": 2.77}, "N2": {"Vzz_1e21_V_per_m2": -10.1, "asymmetry": 0.45, "isotope": "14N", "quadrupole_coupling_size_MHz": 5.0, "highest_NQR_line_MHz": 4.31}, "N3": {"Vzz_1e21_V_per_m2": -10.4, "asymmetry": 0.48, "isotope": "14N", "quadrupole_coupling_size_MHz": 5.13, "highest_NQR_line_MHz": 4.46}, "Br": {"Vzz_1e21_V_per_m2": 73.8, "asymmetry": 0.05, "Vzz_axis": "towards a neighbouring C", "isotope": "79Br", "quadrupole_coupling_size_MHz": 551, "highest_NQR_line_MHz": 276}}}, "structure": {"cell": {"a": 5.802, "b": 7.176, "c": 13.268, "alpha": 101.83, "beta": 96.92, "gamma": 110.95}, "sites": [["C", "2i", 0.0274, 0.297, 0.1391], ["C", "2i", 0.0542, 0.8106, 0.2954], ["C", "2i", 0.0674, 0.2552, 0.5435], ["C", "2i", 0.1203, 0.8072, 0.3991], ["C", "2i", 0.1893, 0.7469, 0.7306], ["C", "2i", 0.1919, 0.7313, 0.929], ["C", "2i", 0.2022, 0.7598, 0.6202], ["C", "2i", 0.1973, 0.2486, 0.7508], ["C", "2i", 0.3197, 0.3119, 0.591], ["C", "2i", 0.385, 0.3088, 0.6943], ["C", "2i", 0.4081, 0.7727, 0.7985], ["H", "2i", 0.1625, 0.2798, 0.4002], ["H", "2i", 0.2035, 0.3251, 0.1123], ["H", "2i", 0.201, 0.8626, 0.2521], ["H", "2i", 0.1908, 0.7261, 1.0101], ["H", "2i", 0.3166, 0.858, 0.4356], ["H", "2i", 0.4648, 0.3553, 0.546], ["H", "2i", 0.4188, 0.6451, 0.2699], ["H", "2i", 0.4182, 0.2025, 0.2297], ["O", "2i", 0.3999, 0.7857, 0.5892], ["N", "2i", 0.0176, 0.2602, 0.4385], ["N", "2i", 0.0292, 0.2889, 0.2386], ["N", "2i", 0.41, 0.7655, 0.8981], ["Br", "2i", 0.2926, 0.2462, 0.8925]], "relaxed_in": "r²SCAN+rVV10", "starting_structure": "a measured one from the Crystallography Open Database"}, "ground_state": {"method": "r²SCAN+rVV10", "program": "dft", "energy_above_hull_meV_per_atom": 286, "magnetic_order": "none"}, "notes_on_the_results": {"notes": ["By Löwdin's projections, Br's p orbital along the axis of Vzz holds 1.19 electrons, and the two across it 1.94 each on average. These counts move charge from anions to cations, so they compare only between sites with like neighbours, and to about 0.03 electron. In our tests such counts followed large changes of a gradient, but not always those of about 10%."]}, "run_times": {"this_property": ["r²SCAN+rVV10 single point with electric field gradients (48 atoms, 96 k-points): 21 s on 16 vCPUs (AMD EPYC).", "r²SCAN+rVV10 single point (48 atoms, 96 k-points): 38 s on 16 vCPUs (AMD EPYC).", "Together these used 16 vCPU-minutes."]}}